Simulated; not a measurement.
{"formula": "Rb3Mn2Cl7", "space_group": "I4/mmm", "property": "altermagnetism and spin splitting", "method": {"name": "r²SCAN+U+rVV10 (U = 1.7 eV on Mn)", "program": "dft", "known_error": "Its classing of a given order agreed with a second analysis for all 137 antiferromagnets in our tests, so it is as sure as the calculated order and structure."}, "notes": ["The remaining notes are on the crystal's structure and ground state.", "In our tests on five chlorides and bromides, the gap in r²SCAN with a U was up to 1.5 eV too narrow.", "r²SCAN+U+rVV10 can choose the wrong magnetic order, or give one to a crystal that really has none."], "caution": "The crystal's structure or ground state is in some doubt; see the notes after the results.", "values": {"is_altermagnet": false, "largest_spin_moment_within_a_sphere_μB": 4.44}, "measured": ["Measured: ordered moment 4.2 μB (Sr3Ti2O7 type, for Mn, along c, grown from the melt, neutron diffraction).", "Measured: ordered moment 4.3 μB (Sr3Ti2O7 type, for Mn, along c, precipitated from solution, neutron diffraction)."], "structure": {"cell": {"a": 5.03, "c": 26.048}, "sites": [["Rb", "2a", 0, 0, 0], ["Rb", "4e", 0, 0, 0.1815], ["Mn", "4e", 0, 0, 0.4015], ["Cl", "2b", 0, 0, 0.5], ["Cl", "4e", 0, 0, 0.3057], ["Cl", "8g", 0, 0.5, 0.0947]], "relaxed_in": "r²SCAN+U+rVV10 (U = 1.7 eV on Mn)", "starting_structure": "a calculated one from the Materials Project"}, "ground_state": {"method": "r²SCAN+U+rVV10", "program": "dft", "energy_above_hull_meV_per_atom": 0, "magnetic_order": "antiferromagnetic"}, "notes_on_the_results": {"notes": ["In the calculated order, spins are opposed in all of the Mn–Mn pairs at 5.03 Å and in all at 5.13 Å. The real crystal's pattern can be another.", "It isn't an altermagnet, since a translation takes one spin's atoms to the other's, which makes the two spins' bands the same at every k-point. None of the orders that were searched is one.", "The remaining notes are on the crystal's structure and ground state.", "Learned potentials relaxed some other structures of this formula and put them higher, and DFT didn't calculate them, so one may still be lower."]}}